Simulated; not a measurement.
{"formula": "Y2Rh2Al", "space_group": "Immm", "property": "relaxed structure and formation energy", "method": {"name": "r²SCAN", "program": "dft", "known_error": "On alloys and other crystals with few anions or none in our tests, it missed measured formation enthalpies by 0.05 eV per atom and volumes by 1.5% on average. Its competing phases and elements may have used one too. Put on one zero, their energies agreed within 0.13 meV per atom in nine of ten, but about one magnetic run in fifty ended in another state."}, "notes": ["A learned potential took the relaxation's first steps, and DFT finished it. No distortion of lower symmetry was looked for, except any that an order of spins or orbitals brings, so the crystal may be unstable against one.", "The hull is built from a list of measured and predicted phases of these elements, in the same method. Most of those were relaxed by a learned potential and then loosely by DFT, which in a few left the potential's cell as it was.", "In our tests the cohesive energies of 22 transition metals missed by 0.4 eV per atom on average, and a compound carries its elements' errors in proportion.", "The states at the Fermi level are averaged over about 0.1 eV.", "The formation energy is relative to hcp Y (ferromagnetic in r²SCAN, unlike the real metal; the moments lower it by about 40 meV per atom), fcc Rh and fcc Al.", "Our list of phases has no other structure of this formula, so none was compared."], "structure": {"cell": {"a": 4.086, "b": 5.827, "c": 8.434}, "sites": [["Y", "4i", 0, 0, 0.3008], ["Rh", "4g", 0, 0.2548, 0], ["Al", "2b", 0, 0.5, 0.5]], "relaxed_in": "r²SCAN", "before_relaxation": {"source": "a calculated one, made by putting other elements into a structure from the Materials Project or the Crystallography Open Database and relaxing it with the learned potential PET-OMat", "space_group": "Immm", "cell": {"a": 4.105, "b": 5.81, "c": 8.527}, "sites": [["Y", "4i", 0, 0, 0.2986], ["Rh", "4g", 0, 0.2577, 0], ["Al", "2b", 0, 0.5, 0.5]]}}, "values": {"formation_energy_eV_per_atom": -0.943, "energy_above_hull_meV_per_atom": 0, "cohesive_energy_eV_per_atom": 5.49, "band_gap_eV": 0.0, "states_at_fermi_level_per_eV_per_atom": 0.5, "unenhanced_sommerfeld_coefficient_mJ_per_K2_per_mol_of_atoms": 1.18, "density_g_per_cm3": 6.79, "volume_Å3_per_atom": 20.08, "magnetic_order": "none", "dimensions_of_bonding": 3, "is_polar": false, "nearest_neighbours_Å": {"Rh–Al": 2.53, "Y–Rh": 2.94}, "neighbours": {"Y": "6 Rh (2 at 2.94 and 4 at 3.01 Å), 4 Al (2 at 3.26 and 2 at 3.36 Å) and 5 Y (1 at 3.36 and 4 at 3.66 Å)", "Rh": "2 Al at 2.53 Å (108° apart), 2 Rh at 2.86 and 2.97 Å and 6 Y (2 at 2.94 and 4 at 3.01 Å)", "Al": "4 Rh at 2.53 Å and 8 Y (4 at 3.26 and 4 at 3.36 Å) [icosahedron]"}, "lowest_mixture_of_other_formulas": [{"formula": "YRhAl", "space_group": "Pnma", "share_of_atoms": 0.6, "formation_energy_eV_per_atom": -0.956, "structure_is_by_analogy": true}, {"formula": "YRh", "space_group": "Pm-3m", "share_of_atoms": 0.4, "formation_energy_eV_per_atom": -0.874, "structure_is_from": "the Materials Project"}], "energy_above_that_mixture_meV_per_atom": -20}, "notes_on_the_results": {"notes": ["The relaxed crystal is itself among the listed phases, one from Alexandria.", "No lower state came from starting with parallel or opposed spins."]}, "run_times": {"relaxation_and_ground_state": ["The learned potential PET-MAD, first guess at the structure, which DFT may not use (5 atoms): 10 s on 4 vCPUs (AMD EPYC).", "r²SCAN single point, 9 runs: from 7 s (5 atoms, 360 k-points, light settings) to 21 s (10 atoms, 180 k-points, spin-polarised, light settings) on 4 vCPUs (AMD EPYC), summing to 2.0 min.", "r²SCAN single point, 2 runs (10 atoms, 180 k-points, spin-polarised, light settings): 10 to 12 s each on 16 vCPUs (AMD EPYC).", "r²SCAN relaxation (5 atoms, 576 k-points, 5 steps): 9 s on 16 vCPUs (AMD EPYC).", "r²SCAN single point with band energies (5 atoms, 576 k-points, bands at 331 k-points): 22 s on 4 vCPUs (AMD EPYC).", "Together these used 18 vCPU-minutes."]}}